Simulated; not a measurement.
{"formula": "Y2MgN", "space_group": "P6_3/mmc", "property": "orbital make-up of the electronic states", "method": {"name": "r²SCAN, with Löwdin's projections of the states", "program": "our DFT code", "known_error": "In our tests on 61 crystals, our DFT code and VASP agreed within 0.05 eV on a centre and 1 point on a share nine times in ten, but another choice of orbitals often changes a share by 10 to 60% of itself, and typically moves a centre by 0.1 eV, or by 0.3 for an early metal's d and 0.7 for a metal's p."}, "notes": ["Our DFT code projects the states on free atoms' orbitals, made orthogonal by Löwdin's method, and our own script averages over energy, so counts and shares are approximate.", "A shell's centre is the mean energy of the middle 80% of its filled states, over all its element's atoms, and its marks are the means around their 10% and 90% points. Its count includes its share of the bonds, so a formally empty shell has one too.", "What a shell has below the lowest energy that is counted, as in the 2s bands of N, O and F, is left out, so its count can be short.", "Energies are from the Fermi level, and states are counted down to −12 eV. A shell may have gaps between its marks, so its centre is a mean and needn't be a level. Weight in a distant band can pull a mark far out, and the centre too.", "Densities of states are of both spins, and are converged to about 5%, except beside narrow peaks and in dips. Those at the Fermi level are averaged over about 0.1 eV, so beside a steep edge they take in its tail.", "The rest of the states lies in shells that aren't named, such as most elements' outer s, or in no orbital, as between the atoms. Most metals' empty p shells aren't projected on, so their neighbours' counts and shares take in part of that weight.", "The d shell of Y is wide enough to take in part of the neighbours' states, so its weight in the filled states and at the Fermi level can be too high."], "caution": "The crystal's structure or ground state is in some doubt; see the notes after the results.", "values": {"filled_shells": {"Y 4d": {"electrons_per_atom": 1.9, "centre_eV": -2.24, "lower_mark_eV": -4.5, "upper_mark_eV": -0.3}, "N 2p": {"electrons_per_atom": 4.1, "centre_eV": -3.94, "lower_mark_eV": -4.7, "upper_mark_eV": -3.2}}, "states_at_the_fermi_level_per_eV_per_atom": 0.4, "mean_states_per_eV_per_atom_in_ranges_from_the_fermi_level": {"−1.5 to 0 eV": 0.49, "−0.3 to 0 eV": 0.39, "0 to 0.3 eV": 0.64, "0 to 1.5 eV": 0.58}, "shares_at_the_fermi_level_percent": {"Y 4d": 77, "N 2p": 3, "the rest": 20}, "states_at_the_fermi_level_per_eV_per_atom_of_its_element": {"Y 4d": 0.61, "N 2p": 0.055}}, "structure": {"cell": {"a": 3.478, "c": 16.866}, "sites": [["Y", "4f", "1/3", "2/3", 0.5788], ["Mg", "2c", "1/3", "2/3", 0.25], ["N", "2a", 0, 0, 0]], "relaxed_in": "r²SCAN", "starting_structure": "a calculated one from the Alexandria database"}, "ground_state": {"method": "r²SCAN", "program": "our DFT code", "energy_above_hull_meV_per_atom": 112, "magnetic_order": "antiferromagnetic"}, "notes_on_the_results": {"notes": ["Within 1.5 eV of the Fermi level the density of states, per eV and atom and averaged over about 0.1 eV, is highest (0.81) at +0.35 eV. It stays above half of that from +0.03 to +0.83 eV. Within 1.5 eV of the Fermi level it is lowest (0.38) at −0.10 eV.", "The remaining notes are on the crystal's structure and ground state.", "Only some starts reach its moments, and DFT often gives such a metal moments that the real one lacks, so this one's may not be real."]}, "run_times": {"this_property": ["Our DFT code, r²SCAN single point with density of states, 2 runs (8 atoms, 432 k-points, 1,936-point k-mesh for the density of states, spin-polarised): 27 to 80 s each on 16 vCPUs (AMD EPYC)."]}}